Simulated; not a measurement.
{"formula": "Lu2Si2O7", "space_group": "C2/m", "property": "point defect", "of": {"defect": "O vacancy", "site": ["O", "2c", 0, 0, 0.5]}, "method": {"name": "r²SCAN supercell at one k-point, searched from several starting structures in PBEsol, corrected for its size, and set against HSE06's band edges, with the energies of the states that are stable or nearly so from a larger supercell of 132 atoms", "program": "VASP 6.6.1, with our DFT code for the band edges and the permittivity, and pydefect 0.10.1 for the correction", "known_error": "Seven anion vacancies' levels were 0.6 eV from measured ones on average; formation energies were 0.5 eV off for Schottky and Frenkel pairs, nearly all in halides, and a like calculation of neutral oxygen vacancies was 0.8 eV off; those tests had no larger supercell."}, "notes": ["An element's sites are numbered in the order in which the structure lists them. HSE06 often makes so wide a gap too narrow, by a few tenths of an eV or, in the widest, by over 2 eV, so levels may lie further from one edge or both than is given, and one just inside the true gap may be missed. The edges' error also passes into the formation energies of charged states, and of those with a shallow or localised carrier.", "The remaining notes are on the crystal's structure and ground state.", "The gap in r²SCAN is typically 20 to 30% too narrow, by our tests."], "caution": "Some of these results are doubtful; see the notes after them.", "structure": {"cell": {"a": 6.758, "b": 8.831, "c": 4.727, "beta": 102.09}, "sites": [["Lu", "4g", 0, 0.3076, 0], ["Si", "4i", 0.22, 0, 0.4113], ["O", "2c", 0, 0, 0.5], ["O", "4i", 0.3846, 0, 0.7153], ["O", "8j", 0.2362, 0.1515, 0.2197]], "relaxed_in": "r²SCAN", "starting_structure": "a measured one from the Crystallography Open Database"}, "values": {"host_band_gap_eV": 6.54, "stable_charges": [2, 0], "further_charges_may_be_stable": true, "transition_levels": [{"charges": "+2/0", "above_valence_band_eV": 3.87, "below_conduction_band_eV": 2.67}], "formation_energy_with_fermi_level_at_valence_band_top_eV": {"+2": -6.5, "+1": -1.66, "0": 1.24}, "formation_energy_with_fermi_level_in_mid_gap_eV": 0.04, "growth_for_these_energies": {"favours_the_defect": "most", "chemical_potentials_from_elements_at_0_K_eV": {"O": -4.69}, "in_equilibrium_with": ["elemental Si", "solid Lu₂SiO₅ from the Materials Project"]}, "opposite_growth": {"chemical_potentials_from_elements_at_0_K_eV": {"O": -1.1}, "in_equilibrium_with": ["O₂ gas at 1000 K and 1 bar"], "adds_to_formation_energy_eV": 3.59}}, "ground_state": {"method": "r²SCAN", "program": "our DFT code", "energy_above_hull_meV_per_atom": 0, "magnetic_order": "none"}, "notes_on_the_results": {"notes": ["Charges from +2 to 0 were calculated, in a supercell of 66 atoms whose images lie 9.5 Å apart. There, at one mean-value k-point, away from Γ, VASP relaxed 22 defect structures with PBEsol, and then, with r²SCAN, the best at each charge that the defect held. A relaxation stops, often at its first step in the second functional, once it is predicted to gain under 4 meV more in the first or 8 meV in the second, and that gain is counted. One that runs out of steps may have up to 50 meV left. The size correction (after Kumagai and Oba) uses a static permittivity of 7.8 to 9.3 by axis. Each of three sites of O had its own search through the charges. The numbers here are for the site O1, on which the defect costs least in r²SCAN, to within 0.1 eV, in mid-gap.", "Aligned by the mean electrostatic potential, HSE06's valence-band top lies 0.88 eV below r²SCAN's, and its conduction-band bottom 0.34 eV above r²SCAN's, whose gap is 5.31 eV with the supercell's settings. Unless it is said below, a deep level stays put while those edges move, so its depth changes by that edge's shift.", "With r²SCAN, VASP also relaxed the states that are stable or nearly so in a larger supercell, of 132 atoms whose images lie 12.6 Å apart, and corrected them likewise. That changed their energies by +0.23 eV at +2, +0.07 eV at +1 and −0.03 eV at 0. The results include those changes, while the structures and any other state's energy are the first cell's. Counting from the valence-band top, the first cell alone gave (+2/0) at 4.00 eV. A still larger cell might move (+2/0) and the formation energy by up to as much again, either way.", "The level (+2/0) takes more than one electron at once (negative U), and there the charge +1 lies 0.97 eV higher.", "At a charge of +2, its 2 nearest Si (at first 1.63 Å away) move about 0.8 Å outwards. At a charge of 0, its 2 nearest Si (at first 1.63 Å away) move about 0.3 Å inwards.", "No run was made at a negative charge, since the search stops where PBEsol shows no level of the defect's own for more electrons, so such a state isn't ruled out.", "The levels on the other sites are only for information, and are from r²SCAN's energies in the first supercell, counted from HSE06's valence-band top. On O3 it costs 2.00 eV more in mid-gap, and has (+2/0) at 3.24 eV; (0/−1) at 6.46 eV. On O2 it costs 1.86 eV more in mid-gap, and has (+2/+1) at 2.51 eV; (+1/0) at 3.08 eV.", "O₂ is taken as no richer than at 1000 K and 1 bar, and all else is at 0 K. With the Fermi level less than 3.25 eV above the valence-band top its energy is below zero, so it would form until it had pushed the Fermi level back."]}, "run_times": {"this_property": ["Our DFT code, r²SCAN single point (11 atoms, 75 k-points): 6 s on 4 vCPUs (Intel Xeon 6975P-C).", "Our DFT code, HSE06 single point with band energies (11 atoms, 36 k-points, bands at 4 k-points): 41 s on 16 vCPUs (AMD EPYC).", "Our DFT code, r²SCAN single point with band energies (11 atoms, 144 k-points, bands at 4 k-points): 12 s on 4 vCPUs (AMD EPYC).", "Our DFT code, r²SCAN DFPT Γ-point phonons, permittivity and Born charges with their ground state (11 atoms, 75 k-points, further k-points of its own for the field's response): 27 s on 16 vCPUs (AMD EPYC).", "pydefect, finite-size charge corrections, 26 runs: 1 to 3 s each on 4 vCPUs, summing to 52 s.", "Its runs, timed or not, include those on the perfect crystal, and any on an element, but not those behind its hull of competing phases."]}}